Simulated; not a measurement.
{"formula": "GdTbAg2Te4", "space_group": "Cmm2", "property": "magnetic ground state among collinear orders", "method": {"name": "r²SCAN+rVV10", "program": "our DFT code", "known_error": "On compounds whose moments are Gd's in our tests, it told rightly whether a magnet has a net moment or is an antiferromagnet in 74 of 88, and gave a net moment to 14 of the 68 antiferromagnets. Its competing phases and elements may have used any of our builds. Put on one zero, their energies agreed within 0.13 meV per atom in nine of ten, but about one magnetic run in fifty ended in another state."}, "notes": ["The moments are spins alone, and a site's is that within a sphere whose radius is about 0.4 of its atom's shortest bond.", "The values with spin–orbit coupling rest on a further run, with no atom moved and the spins started along c. All the others leave it out. That run, and the one without it on the same k-points, are VASP's in r²SCAN, since our DFT code can't add it with our PAW files that hold 4f electrons in the core. VASP's hold them there too.", "Tb is calculated as trivalent, with its 4f electrons held in the core, so their moment and levels are left out. Its PAW file is pslibrary's, regenerated with an added f projector that was set by agreement with VASP.", "Without spin–orbit coupling, a narrow gap in r²SCAN+rVV10 of a compound of Sb, Te, Hg or Tl can be too wide as well as too narrow.", "The ground state's values with spin–orbit coupling are our DFT code's without it, plus the changes that VASP finds in r²SCAN, since our DFT code can't add it with our PAW files that hold 4f electrons in the core."], "caution": "Some of these results are doubtful; see the notes after them.", "values": {"magnetic_order_without_the_4f_moments_of_Tb": "antiferromagnetic", "kind_of_order_is_decided_in_this_method": true, "net_moment_without_the_4f_moments_of_Tb_μB_per_formula_unit": 0.0, "site_moments_without_the_4f_moments_of_Tb_μB": {"Gd": [7.02, -7.02]}, "with_spin_orbit": {"sizes_of_spin_moments_without_the_4f_moments_of_Tb_μB": {"Gd": 6.98}}, "without_it_on_the_same_k_points": {"sizes_of_spin_moments_without_the_4f_moments_of_Tb_μB": {"Gd": 7.01}}, "list_of_orders": [{"order": "the ground state's order (spins opposed in all of the Gd–Gd pairs at 4.65 Å and half at 7.13 Å)", "energy_meV_per_magnetic_atom": -1.4}, {"order": "spins opposed in all of the Gd–Gd pairs at 4.65 Å and all at 7.13 Å", "energy_meV_per_magnetic_atom": -1.3}, {"order": "spins opposed in all of the Gd–Gd pairs at 4.65 Å and none at 7.13 Å", "energy_meV_per_magnetic_atom": -0.7}, {"order": "spins opposed in none of the Gd–Gd pairs at 4.65 Å and half at 7.13 Å", "energy_meV_per_magnetic_atom": -0.5}, {"order": "parallel spins", "energy_meV_per_magnetic_atom": 0}]}, "structure": {"cell": {"a": 10.078, "b": 10.08, "c": 4.654}, "sites": [["Ag", "4c", 0.25, 0.25, 0], ["Gd", "2a", 0, 0, 0.1972], ["Tb", "2b", 0, 0.5, 0.8028], ["Te", "4d", 0.2039, 0, 0.7106], ["Te", "4e", 0, 0.2979, 0.2873]], "relaxed_in": "r²SCAN+rVV10", "starting_structure": "a calculated one from the Open Quantum Materials Database"}, "ground_state": {"method": "r²SCAN+rVV10", "program": "our DFT code", "energy_above_hull_meV_per_atom": 0}, "notes_on_the_results": {"notes": ["By their coarse meshes of k-points, the list's energies can be several meV off.", "Spins are opposed in all of the Gd–Gd pairs at 4.65 Å. The spins form alternating (111) layers, 3.9 Å apart.", "This is the lowest state found from six collinear starts. The list's distances and energies, per Gd, are from rougher runs with fewer k-points, on the structure relaxed from parallel spins. With the full k-points, and relaxed only where that promised a gain, this state lies 1.4 meV per Gd below parallel spins. Relaxing this order promised next to no gain, so its structure is the one to which the parallel start relaxed. The list leaves out further states, from −0.1 up."]}}